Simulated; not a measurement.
{"formula": "SrS", "space_group": "Fm-3m", "property": "the electronic permittivity and Born charges in a chosen functional, on the same structure", "method": {"name": "the electrons' response, starting from the crystal as relaxed in r²SCAN+rVV10", "program": "our DFT code", "settings": {"functional": "r2scan"}, "run_in": "r²SCAN", "as_run": ["Our DFT code calculated the response to a field by perturbation theory in r²SCAN, on the structure from r²SCAN+rVV10."], "by_quantity": ["birefringence: r²SCAN, on the structure from r²SCAN+rVV10, of the electrons alone, at long wavelengths; in size", "electronic permittivity: r²SCAN, on the structure from r²SCAN+rVV10", "refractive index: r²SCAN, on the structure from r²SCAN+rVV10, of the electrons alone, at long wavelengths"], "in_general": "Perturbation theory in the chosen functional, with no U, gives the electrons' response to a uniform field, with local fields and exchange and correlation. The structure and magnetic order stay the ground state's, so a difference between functionals is the electrons' alone. Against about 20 crystals' measurements, the mean permittivity in PBEsol was typically 10% high, in r²SCAN 4% high and in HSE06 2% off, more at narrow gaps. Our DFT code, or in a repeat VASP, gives the permittivity and the Born charges, and our own scripts impose the crystal's symmetry and the charges' sum rule, and take square roots for the indices."}, "notes": ["Our DFT code calculated the response to a field by perturbation theory in r²SCAN, on the structure from r²SCAN+rVV10."], "values": {"electronic_permittivity_in_r²SCAN": 4.29, "refractive_index_in_r²SCAN": 2.072, "birefringence_in_r²SCAN": 0}, "structure": {"cell": {"a": 6.017}, "sites": [["Sr", "4a", 0, 0, 0], ["S", "4b", 0.5, 0.5, 0.5]], "relaxed_in": "r²SCAN+rVV10", "starting_structure": "a measured one from the Crystallography Open Database"}, "notes_on_the_results": {"notes": ["Electronic permittivity ε∞, with the ions held: 4.29. Well below the gap and above the vibrations, the mean gives a refractive index of 2.072.", "Born charges in e, as means over directions: Sr +2.36, S −2.36."]}, "run_times": {"this_calculation": ["Our DFT code, r²SCAN single point (2 atoms, 6×6×6 k-mesh): 2 s on 4 vCPUs (Intel Xeon).", "Our DFT code, r²SCAN DFPT permittivity and Born charges with their ground state (2 atoms, 6×6×6 k-mesh, 6×6×6 k-mesh for the field's response in a reduced basis): 9 s on 4 vCPUs (Intel Xeon).", "Together these used 44 vCPU-seconds."]}}